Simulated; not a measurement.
{"formula": "KCu3O2(AsO4)2", "space_group": "C2/m", "property": "phonon spectrum", "method": {"name": "harmonic phonons by finite displacements in r²SCAN", "program": "Our DFT code for the forces and phonopy 4.13 for the interpolation, with our own scripts for the force constants and sums", "known_error": "In our tests of r²SCAN, 11 of 136 crystals with a measured structure had an imaginary mode, and in 7 crystals whose lowest mode was at 20i to 73i cm⁻¹, VASP's lay within 9 cm⁻¹ of it."}, "notes": ["The force constants are from frozen waves at 6 distinct wavevectors, on a superlattice that is at least 11 Å across. The softest waves were calculated again with more k-points.", "The zone's boundary is listed only where a wave doubles the cell.", "The dispersion's lines are in the reciprocal axes of the conventional cell, and run from Γ up to the wave that doubles the primitive cell. A point with * is interpolated, which is least sure for the lowest branches, and can make a real mode imaginary. Without the LO–TO splitting, its longitudinal modes may be too low at ζ = 0, and any interpolated point is less sure.", "A negative frequency is an imaginary one.", "Wavevectors q are in the reciprocal axes of the conventional cell.", "The remaining notes are on the crystal's structure and ground state.", "r²SCAN can choose the wrong magnetic order, or give one to a crystal that really has none."], "caution": "Some of these results are doubtful; see the notes after them.", "values": {"has_imaginary_modes": true, "most_imaginary_frequency_cm-1": -43, "most_imaginary_at": "q = (1, 0, 1/2)", "highest_frequency_cm-1": 875, "optical_frequencies_at_gamma_cm-1": [81, 89, 98, 103, 114, 134, 134, 134, 135, 140, 157, 162, 189, 196, 218, 222, 236, 244, 265, 275, 285, 289, 316, 337, 363, 367, 392, 412, 431, 441, 526, 530, 553, 567, 574, 643, 678, 717, 719, 723, 753, 775, 786, 861, 862], "frequencies_at_zone_boundary_cm-1": {"q = (1, 0, 1/2)": [-43, 46, 72, 81, 84, 107, 107, 114, 121, 149, 153, 155, 159, 169, 180, 183, 191, 223, 230, 247, 249, 275, 276, 293, 304, 312, 314, 340, 355, 386, 444, 452, 462, 500, 513, 518, 596, 603, 632, 662, 714, 720, 729, 760, 781, 785, 863, 875], "q = (1, 0, 0)": [-26, 65, 80, 95, 97, 98, 101, 113, 126, 140, 150, 155, 159, 169, 172, 188, 188, 212, 228, 229, 274, 275, 278, 284, 296, 315, 315, 319, 367, 391, 444, 453, 462, 500, 514, 518, 596, 603, 632, 662, 715, 722, 729, 761, 773, 785, 870, 870], "q = (0, 0, 1/2)": [33, 43, 62, 76, 78, 84, 89, 109, 130, 136, 140, 141, 147, 159, 160, 166, 194, 219, 234, 243, 244, 269, 288, 302, 313, 322, 336, 352, 360, 400, 411, 430, 440, 530, 530, 549, 567, 574, 643, 678, 717, 723, 733, 770, 776, 786, 860, 864], "q = (1/2, 1/2, 1/2)": [48, 68, 77, 86, 90, 97, 108, 117, 134, 136, 144, 147, 160, 163, 173, 180, 198, 209, 231, 236, 252, 273, 285, 289, 308, 311, 325, 337, 355, 388, 438, 458, 474, 508, 514, 529, 580, 616, 639, 651, 717, 736, 738, 754, 776, 783, 863, 866], "q = (1/2, 1/2, 0)": [57, 59, 76, 82, 92, 95, 114, 116, 134, 142, 145, 153, 154, 168, 168, 173, 192, 214, 221, 238, 262, 264, 271, 286, 300, 314, 323, 330, 366, 391, 439, 455, 473, 508, 517, 527, 580, 616, 637, 652, 709, 736, 739, 753, 773, 784, 864, 865]}, "dispersion_cm-1": {"(ζ, 0, 0)": {"ζ = 0": [0, 0, 0, 81, 89, 98, 103, 114, 133, 134, 134, 135, 140, 157, 162, 189, 196, 218, 222, 236, 244, 265, 275, 285, 289, 316, 337, 363, 367, 392, 412, 431, 441, 526, 529, 553, 567, 575, 643, 678, 717, 719, 723, 753, 775, 786, 861, 862], "ζ = 1/2*": [11, 39, 76, 79, 89, 102, 104, 116, 121, 135, 142, 153, 153, 170, 170, 178, 194, 200, 224, 229, 260, 276, 279, 295, 297, 308, 327, 341, 369, 392, 426, 439, 449, 517, 522, 535, 585, 587, 639, 671, 715, 721, 726, 755, 777, 785, 865, 867], "ζ = 1": [-26, 65, 80, 95, 97, 98, 101, 113, 126, 140, 150, 155, 159, 169, 172, 188, 188, 212, 228, 229, 274, 275, 278, 284, 296, 315, 315, 319, 367, 391, 444, 453, 462, 500, 514, 518, 596, 603, 632, 662, 715, 722, 729, 761, 773, 785, 870, 870]}, "(0, ζ, 0)": {"ζ = 0": [0, 0, 0, 81, 89, 98, 103, 114, 133, 134, 134, 135, 140, 157, 162, 189, 196, 218, 222, 236, 244, 265, 275, 285, 289, 316, 337, 363, 367, 392, 412, 431, 441, 526, 529, 553, 567, 575, 643, 678, 717, 719, 723, 753, 775, 786, 861, 862], "ζ = 1/2*": [25, 66, 84, 85, 93, 101, 113, 124, 125, 135, 146, 148, 155, 167, 169, 178, 188, 213, 223, 235, 251, 269, 278, 294, 299, 301, 323, 335, 364, 389, 445, 449, 476, 504, 519, 524, 584, 615, 636, 652, 708, 736, 739, 751, 772, 784, 863, 866], "ζ = 1": [-26, 65, 80, 95, 97, 98, 101, 113, 126, 140, 150, 155, 159, 169, 172, 188, 188, 212, 228, 229, 274, 275, 278, 284, 296, 315, 315, 319, 367, 391, 444, 453, 462, 500, 514, 518, 596, 603, 632, 662, 715, 722, 729, 761, 773, 785, 870, 870]}, "(0, 0, ζ)": {"ζ = 0": [0, 0, 0, 81, 89, 98, 103, 114, 133, 134, 134, 135, 140, 157, 162, 189, 196, 218, 222, 236, 244, 265, 275, 285, 289, 316, 337, 363, 367, 392, 412, 431, 441, 526, 529, 553, 567, 575, 643, 678, 717, 719, 723, 753, 775, 786, 861, 862], "ζ = 1/4*": [22, 27, 44, 79, 86, 90, 95, 111, 131, 135, 138, 139, 142, 159, 161, 175, 194, 218, 235, 235, 244, 267, 287, 293, 302, 315, 336, 352, 367, 396, 412, 430, 440, 528, 530, 551, 567, 574, 643, 678, 717, 723, 728, 756, 777, 787, 860, 864], "ζ = 1/2": [33, 43, 62, 76, 78, 84, 89, 109, 130, 136, 140, 141, 147, 159, 160, 166, 194, 219, 234, 243, 244, 269, 288, 302, 313, 322, 336, 352, 360, 400, 411, 430, 440, 530, 530, 549, 567, 574, 643, 678, 717, 723, 733, 770, 776, 786, 860, 864]}}, "density_of_states": {"bin_width_cm-1": 50, "percent_of_modes": [2, 9, 12, 11, 7, 9, 7, 4, 4, 3, 6, 3, 4, 2, 6, 6, 0, 4], "percent_imaginary": 0.3}, "mean_frequency_cm-1": null, "zero_point_energy_meV_per_atom": null, "vibrational_entropy_J_per_K_mol_atoms": null, "isochoric_heat_capacity_J_per_K_mol_atoms": null}, "structure": {"cell": {"a": 9.906, "b": 5.949, "c": 7.931, "beta": 115.65}, "sites": [["K", "2a", 0, 0, 0], ["Cu", "2c", 0, 0, 0.5], ["Cu", "4f", 0.25, 0.25, 0.5], ["As", "4i", 0.4429, 0, 0.238], ["O", "4i", 0.2073, 0, 0.5988], ["O", "4i", 0.2939, 0, 0.282], ["O", "4i", 0.3894, 0, 0.0045], ["O", "8j", 0.0467, 0.2596, 0.3349]], "relaxed_in": "r²SCAN", "starting_structure": "a calculated one from the Materials Project"}, "ground_state": {"method": "r²SCAN", "program": "our DFT code", "energy_above_hull_meV_per_atom": 104, "magnetic_order": "ferromagnetic", "kind_of_order_is_decided_in_this_method": false}, "notes_on_the_results": {"notes": ["With so small a gap the electrons are smeared by 0.15 eV, as a metal's are, which can put some of them across it.", "The band gap in r²SCAN is too small for Born charges, so the LO–TO splitting is left out near Γ, and the top of each band of modes may be too low. So may the highest frequency, and any gap between the bands may be too wide or not be real.", "There are imaginary modes at 2 of the 6 wavevectors that were calculated. The lowest calculated mode is 43i cm⁻¹ at q = (1, 0, 1/2). It has 52% of its kinetic energy on O, 25% on Cu and 23% on As, and moves the atoms mostly along b. O moves furthest. So the crystal would distort at 0 K, unless zero-point motion prevents it. Heat can make such a structure stable, which harmonic phonons can't show.", "The sums over the modes don't count as values, since they need every mode to be real. With every imaginary mode, which is 0.3% of all, taken as a real one of the same size, the sums over the zone give a mean frequency of 364 cm⁻¹, a zero-point energy of 67.8 meV per atom, and at 298 K an entropy of 21.6 and a heat capacity of 18.8 J/(K·mol of atoms). The lowest gap in the spectrum runs from 370 to 386 cm⁻¹.", "The forces are those of its calculated ferromagnetic order at 0 K.", "The remaining notes are on the crystal's structure and ground state.", "Started from a learned potential's guess instead, DFT relaxes the crystal into another form, with space group C2/m and 13.32 Å³ per atom, which is 8 meV per atom lower.", "Another structure of this formula, one from the Materials Project in space group C2/m too but with its atoms arranged differently, lies 8 meV per atom below the crystal.", "Without a U, the gap in r²SCAN of a compound with moments on an open d shell can be several times too narrow."]}, "run_times": {"this_property": ["Our DFT code, r²SCAN single point, 207 runs (spin-polarised): from 34 s (16 atoms, 240 k-points) to 8.8 min (32 atoms, 288 k-points) on 16 vCPUs, summing to 12 h.", "phonopy, phonon spectrum and thermal properties from given force constants (16 atoms): 2 s on 4 vCPUs (AMD EPYC).", "phonopy, phonon density of states from given force constants (16 atoms): 2 s on 4 vCPUs (AMD EPYC).", "phonopy, phonon dispersion from given force constants (16 atoms): 1 s on 4 vCPUs (AMD EPYC).", "Together these used 195 vCPU-hours."]}}